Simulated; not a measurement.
{"formula": "NiCuBi2", "space_group": "P-3m1", "property": "relaxed structure and formation energy", "method": {"name": "r²SCAN", "program": "dft", "known_error": "On compounds other than oxides and halides in our tests, it missed measured formation enthalpies by 0.06 eV per atom and volumes by 1.6% on average. Its competing phases and elements may have used any of our builds. Put on one zero, their energies agreed within 0.13 meV per atom in nine of ten, but about one magnetic run in fifty ended in another state."}, "notes": ["A learned potential took the relaxation's first steps, and DFT finished it. No distortion of lower symmetry was looked for, except any that an order of spins or orbitals brings, so the crystal may be unstable against one.", "The values with spin–orbit coupling rest on a further run, with no atom moved. All the others leave it out. In our tests on four compounds of Pb, formation energies lay 0.12 eV per atom below measured enthalpies on average without the coupling, and 0.03 below with it.", "The hull is built from a list of measured and predicted phases of these elements, in the same method. Most of those were relaxed by a learned potential and then loosely by DFT, which in a few left the potential's cell as it was.", "In our tests the cohesive energies of 22 transition metals missed by 0.4 eV per atom on average, and a compound carries its elements' errors in proportion.", "Without spin–orbit coupling, which lowers free atoms of Tl, Pb, Bi and Po, the cohesive energy is too high.", "The states at the Fermi level are averaged over about 0.1 eV.", "The formation energy is relative to ferromagnetic fcc Ni, fcc Cu and rhombohedral Bi.", "Our list of phases has no other structure of this formula, so none was compared."], "values": {"formation_energy_eV_per_atom": 0.059, "energy_above_hull_meV_per_atom": 59, "cohesive_energy_eV_per_atom": 3.22, "band_gap_eV": 0.0, "states_at_fermi_level_per_eV_per_atom": 0.39, "unenhanced_sommerfeld_coefficient_mJ_per_K2_per_mol_of_atoms": 0.91, "density_g_per_cm3": 11.05, "volume_Å3_per_atom": 20.29, "magnetic_order": "none", "formation_energy_with_spin_orbit_eV_per_atom": 0.107, "band_gap_with_spin_orbit_eV": 0.0, "states_at_fermi_level_with_spin_orbit_per_eV_per_atom": 0.39, "dimensions_of_bonding": 3, "is_polar": false, "nearest_neighbours_Å": {"Ni–Cu": 2.61, "Ni–Bi": 2.73}, "neighbours": {"Ni": "2 Cu at 2.61 Å and 6 Bi at 2.73 Å", "Cu": "2 Ni at 2.61 Å and 6 Bi at 2.82 Å", "Bi": "3 Ni at 2.73 Å and 3 Cu at 2.82 Å"}, "shortest_distances_of_other_pairs_Å": {"Bi–Bi": 3.43}, "lowest_mixture_of_other_formulas": [{"formula": "Bi", "share_of_atoms": 0.5}, {"formula": "Cu", "share_of_atoms": 0.25}, {"formula": "Ni", "share_of_atoms": 0.25}], "energy_above_that_mixture_meV_per_atom": 59}, "structure": {"cell": {"a": 4.241, "c": 5.211}, "sites": [["Ni", "1a", 0, 0, 0], ["Cu", "1b", 0, 0, 0.5], ["Bi", "2d", "1/3", "2/3", 0.23]], "relaxed_in": "r²SCAN", "before_relaxation": {"source": "a calculated one from the Alexandria database", "space_group": "P-3m1", "cell": {"a": 4.296, "c": 5.232}, "sites": [["Ni", "1a", 0, 0, 0], ["Cu", "1b", 0, 0, 0.5], ["Bi", "2d", "1/3", "2/3", 0.2291]]}}, "notes_on_the_results": {"notes": ["The relaxed crystal is itself among the listed phases, one built by analogy.", "No lower state came from starting with parallel or opposed spins."]}, "run_times": {"relaxation_and_ground_state": ["The learned potential PET-OMat, first guess at the structure, which DFT may not use (4 atoms): 10 s on 4 vCPUs (AMD EPYC).", "r²SCAN single point, 8 runs: from 6 s (4 atoms, 525 k-points, light settings) to 21 s (8 atoms, 243 k-points, spin-polarised, light settings) on 4 vCPUs (Intel Xeon), summing to 90 s.", "r²SCAN single point, 2 runs (8 atoms, 288 k-points, spin-polarised, light settings): 6 to 10 s each on 16 vCPUs.", "r²SCAN relaxation (4 atoms, 525 k-points, 5 steps): 15 s on 4 vCPUs (Intel Xeon).", "r²SCAN relaxation (4 atoms, 3,159 k-points, 6 steps): 8 s on 16 vCPUs (AMD EPYC).", "r²SCAN single point with band energies (4 atoms, 486 k-points, bands at 330 k-points): 18 s on 4 vCPUs (Intel Xeon).", "r²SCAN single point with density of states (4 atoms, 2,112 k-points): 26 s on 4 vCPUs (Intel Xeon).", "r²SCAN+SOC single point with density of states (4 atoms, 2,112 k-points): 29 s on 16 vCPUs (Intel Xeon).", "Together these used 25 vCPU-minutes."]}}